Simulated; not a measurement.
{"formula": "BaGe4O9", "space_group": "P321", "property": "point defect", "of": {"defect": "O vacancy", "site": ["O", "6g", 0.2501, 0.5137, 0.3256]}, "method": {"name": "HSE06 supercell at one k-point, with the atoms held where r²SCAN left them after a search in PBEsol, and corrected for its size", "program": "VASP 6.6.1, with our DFT code for the band gap and the permittivities, and pydefect 0.10.1 for the correction", "known_error": "Seven anion vacancies' levels were 0.5 eV from measured ones on average."}, "notes": ["The remaining notes are on the crystal's structure and ground state.", "The gap in r²SCAN is typically 20 to 30% too narrow, by our tests."], "caution": "Some of these results are doubtful; see the notes after them.", "structure": {"cell": {"a": 11.649, "c": 4.755}, "sites": [["Ba", "3e", 0.332, 0, 0], ["Ge", "1a", 0, 0, 0], ["Ge", "2d", "1/3", "2/3", 0.1011], ["Ge", "3f", 0.821, 0, 0.5], ["Ge", "6g", 0.1498, 0.6625, 0.5916], ["O", "3f", 0.5179, 0, 0.5], ["O", "6g", 0.0636, 0.1519, 0.2352], ["O", "6g", 0.1115, 0.7868, 0.6916], ["O", "6g", 0.182, 0.5885, 0.8753], ["O", "6g", 0.2501, 0.5137, 0.3256]], "relaxed_in": "r²SCAN", "starting_structure": "a calculated one from the Materials Project"}, "values": {"host_band_gap_eV": 5.2, "stable_charges": [2, 0], "further_charges_may_be_stable": true, "transition_levels": [{"charges": "+2/0", "above_valence_band_eV": 2.93, "below_conduction_band_eV": 2.27}]}, "ground_state": {"method": "r²SCAN", "program": "our DFT code", "energy_above_hull_meV_per_atom": 0, "magnetic_order": "none"}, "notes_on_the_results": {"notes": ["Charges from +2 to 0 were calculated, in a supercell of 84 atoms whose images lie 9.5 Å apart. There, at one mean-value k-point, away from Γ, VASP relaxed nine defect structures with PBEsol, and then, with r²SCAN, the best at each charge that the defect held. A relaxation stops, often at its first step in the second functional, once it is predicted to gain under 4 meV more in the first or 8 meV in the second, and that gain is counted. One that runs out of steps may have up to 50 meV left. The size correction (after Kumagai and Oba) uses a static permittivity of 9.8 to 12.0 by axis. Of three sites it is on the one that is lowest at a charge of +2, by 0.10 and 0.35 eV in PBEsol. Its other charges were started only there, and on another site its levels may differ. Of the nine sites that O has, only three were calculated.", "VASP then ran HSE06 on three of the defect's structures and on the perfect cell, with the atoms held. Those are the states that were stable in r²SCAN or might become so, and the hybrid hasn't tested any other charge. The valence-band top is the perfect cell's highest level, moved by r²SCAN's step from its k-point to the true top, and the gap of 5.2 eV is HSE06's by our DFT code.", "As the Fermi level rises through the gap, the defect's charge goes from +2 to 0. (+2/0) lies 2.93 eV above the valence-band top and 2.27 eV below the conduction-band bottom. It takes more than one electron at once (negative U), and there the charge +1 lies 0.40 eV higher. No negative state was found to be stable in the gap.", "Counting from the valence-band top, the study from r²SCAN's energies, in the same gap, has (+2/0) at 2.83 eV.", "At a charge of +2, its 2 nearest Ge (at first 1.74 to 1.88 Å away) move about 0.15 Å outwards. At a charge of 0, its 2 nearest Ge (at first 1.74 to 1.88 Å away) move by up to 0.3 Å inwards.", "No run was made at a negative charge, since the search stops where PBEsol shows no level of the defect's own for more electrons, so such a state isn't ruled out.", "HSE06 often makes so wide a gap too narrow, by a few tenths of an eV or, in the widest, by over 2 eV, so levels may lie further from one edge or both than is given, and one just inside the true gap may be missed.", "The remaining notes are on the crystal's structure and ground state.", "The crystal's relaxation began in space group P3 with 42 atoms in the primitive cell, and ended within 0.03 Å of the higher symmetry of space group P321."]}, "run_times": {"this_property": ["Our DFT code, r²SCAN single point (42 atoms, 20 k-points): 30 s on 4 vCPUs (AMD EPYC).", "Our DFT code, r²SCAN single point (42 atoms, 81 k-points): 27 s on 16 vCPUs (AMD EPYC).", "Our DFT code, HSE06 single point with band energies (42 atoms, 16 k-points, bands at 2 k-points): 5.9 min on 16 vCPUs (AMD EPYC).", "Our DFT code, r²SCAN single point with band energies (42 atoms, 45 k-points, bands at 4 k-points): 21 s on 16 vCPUs (AMD EPYC).", "Our DFT code, r²SCAN DFPT Γ-point phonons, permittivity and Born charges with their ground state (42 atoms, 20 k-points, further k-points of its own for the field's response): 5.1 min on 16 vCPUs (AMD EPYC).", "pydefect, finite-size charge corrections, 10 runs: 2 to 3 s each on 4 vCPUs (AMD EPYC), summing to 27 s.", "Its runs, timed or not, include those on the perfect crystal, and the semilocal search for the defect's structures."]}}